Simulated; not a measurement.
{"material": "amorphous As₄₃Se₅₇", "nominal_atomic_percent": {"As": 43.0, "Se": 57.0}, "how_its_cells_were_made": "A learned potential (a NEP) cooled 6 melts of about 100 atoms (starting temperature 1200 K) at 0.7 K/ps, under 0.3 GPa, and another, PET-MAD, annealed them. VASP, in r²SCAN+rVV10 without spin, then relaxed each glass's atoms and volume at 0 K. The melts were cooled under a load, which was chosen to bring six trial glasses near their measured densities. So fast a quench leaves more disorder than a real glass has, and the composition may really crystallise or unmix.", "cell": "Number 3 of 6. One cell's values scatter about the glass's.", "atoms_in_the_cell": {"As": 42, "Se": 56}, "structure": {"method": "A learned potential's quench, last relaxed in r²SCAN+rVV10 by our DFT code.", "cubic_cell_side_angstrom": 14.09, "positions_angstrom": {"As": [[12.31, 8.09, 12.5], [7.01, 11.62, 10.59], [13.1, 12.25, 2.7], [2.31, 4.34, 13.14], [11.94, 8.71, 6.47], [4.1, 4.31, 3.89], [13.47, 11.01, 8.81], [0.12, 7.04, 1.37], [12.61, 2.38, 2.57], [4.2, 6.77, 7.82], [5.69, 8.28, 10.21], [6.23, 4.92, 9.57], [0.67, 8.33, 4.67], [9.73, 12.99, 11.78], [4.54, 3.84, 6.29], [0.42, 4.65, 4.22], [8.9, 13.2, 5.89], [12.76, 7.96, 3.21], [1.43, 11.4, 6.15], [3.79, 12.13, 6.44], [8.16, 1.81, 10.4], [5.77, 3.07, 0.94], [13.5, 13.48, 11.11], [9.24, 2.31, 1.45], [6.86, 6.77, 1.67], [0.93, 5.03, 9.99], [11.29, 6.82, 9.21], [7.72, 9.56, 9.48], [9.13, 4.08, 11.05], [4.33, 13.8, 0.72], [2.34, 1.09, 6.21], [10.17, 2.57, 5.91], [4.31, 10.35, 8.1], [6.42, 11.28, 1.79], [11.2, 13.84, 3.09], [12.08, 2.38, 9.24], [6.44, 9.08, 4.64], [10.24, 7.89, 1.17], [2.76, 0.92, 11.62], [0.47, 13.61, 5.51], [2.7, 9.5, 11.88], [10.77, 13.44, 0.66]], "Se": [[11.42, 3.92, 7.55], [8.79, 8.87, 3.98], [12.55, 11.27, 11.11], [0.68, 9.25, 0.57], [1.63, 12.89, 11.88], [13.22, 2.55, 4.86], [10.98, 1.64, 13.96], [6.68, 10.58, 7.54], [13.62, 13.45, 8.69], [13.08, 12.83, 0.34], [1.66, 10.41, 3.97], [5.21, 9.63, 12.11], [11.46, 3.66, 11.23], [11.45, 6.27, 13.89], [2.97, 2.29, 3.16], [10.86, 0.33, 6.58], [0.35, 2.63, 9.42], [6.02, 2.84, 10.84], [0.18, 4.05, 1.88], [10.65, 3.9, 2.54], [3.97, 0.61, 4.49], [6.57, 13.76, 1.61], [3.1, 4.34, 10.87], [9.54, 12.24, 3.74], [4.41, 4.95, 0.28], [1.89, 6.9, 3.14], [8.35, 6.59, 3.59], [4.84, 0.01, 12.43], [11.63, 10.99, 7.28], [0.89, 13.68, 3.14], [8.09, 8.16, 0.13], [6.56, 6.41, 11.43], [6.1, 11.43, 4.21], [10.52, 8.4, 10.87], [12.45, 5.95, 4.49], [7.95, 3.93, 0.19], [1.85, 2.01, 13.59], [6.33, 3.72, 3.22], [13.86, 5.12, 12.05], [4.17, 11.39, 0.93], [7.87, 2.46, 6.73], [3.3, 13.9, 7.99], [2.58, 5.1, 7.07], [8.97, 12.76, 9.52], [3.56, 8.69, 6.51], [8.12, 0.69, 12.46], [2.24, 8.07, 10.14], [8.54, 4.76, 8.8], [13.31, 7.87, 8.26], [5.88, 5.86, 6.24], [8.32, 11.25, 12.62], [7.68, 0.96, 4.9], [9.97, 7.55, 7.31], [2.73, 8.25, 14.0], [11.34, 9.69, 14.09], [5.35, 8.46, 2.54]]}}, "density": {"method": "The volume that VASP's r²SCAN+rVV10 gave after the learned potential's quench.", "known_error": "It was about 4% under the measured density in 32 chalcogenide glasses and films.", "g_per_cm3": 4.49}, "thermal_conductivity": {"method": "Calculated by the harmonic theory of Allen and Feldman, in r²SCAN+rVV10 without spin, by our plane-wave PAW DFT code. That relaxed the cell's atoms again at its volume, to 0.003 eV/Å, and found its force constants by perturbation theory, at 300 eV and Γ. They were interpolated to 4×4×4 wavevectors. The long-ranged forces of the Born charges are left out in this cell, where the filled and empty levels at that k-point, which may be a defect's, lie within 0.5 eV, and the levels there are smeared by 0.05 eV. A mode's diffusivity sums its couplings to the others by the heat flux, and we gave that sum's delta function a Gaussian's standard deviation of 0.39 meV, which is four spacings of the lower half of the modes. The modes have Bose–Einstein statistics, and the structure is frozen at every temperature. Anharmonicity, the long free paths of sound waves, any electrons' heat and a film's interfaces are left out.", "known_error": "It usually reads low, and it failed its check on changes. For about 35 chalcogenide glasses and films at room temperature, it gave a median of about 0.75 of the measured value, and 0.6 to 1.15 for eight in ten. Most bulk selenides read about 0.7, as did Ge₂Sb₂Te₅, the best-measured film, while one laboratory's films and two Te-rich glasses mostly read high. It followed the changes among bulk Ge–Ga–Se glasses, but among like tellurides it did worse than assuming none. Other temperatures are unchecked, and many such glasses soften or crystallise below 600 K.", "at_300_k_w_per_m_k": 0.149, "along_x_y_and_z_at_300_k_w_per_m_k": [0.154, 0.157, 0.136], "by_temperature_w_per_m_k": {"100 K": 0.134, "150 K": 0.143, "200 K": 0.146, "250 K": 0.148, "300 K": 0.149, "400 K": 0.15, "500 K": 0.151, "600 K": 0.151}}, "run_times": ["r²SCAN+rVV10 relaxation, perturbation theory and Allen–Feldman sums in our DFT code (98 atoms): 819 s on 16 vCPUs (AMD EPYC)."]}